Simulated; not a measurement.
{"formula": "Y5Tl3", "space_group": "P6_3/mcm", "property": "surface energy and work function", "of": {"face": "(1 0 -1 0)", "terminations": ["Y, with Y at 0.74 Å and Tl at 1.27 Å beneath it as cut", "YTl, with Y at 1.86 Å beneath it as cut"]}, "method": {"name": "r²SCAN on a slab", "program": "dft", "known_error": "In our r²SCAN tests, work functions were 0.2 eV too low on average and up to 0.7 (37 faces of 16 crystals), and five elements' mean surface energies within 21% of measurement; compounds' are untested."}, "notes": ["The surface stress is rough: in our test on one face of a metal, it went from 0.8 to 1.9 N/m with the mesh and the thickness.", "The cut breaks 20.0 Y–Y (3.72 to 3.97 Å) and 13.3 Y–Tl (3.15 to 3.21 Å) bonds per nm², for the two new faces together.", "The slab's two sides differ, so its energy and stress are their means, and any pair of numbers is in the order of the terminations.", "The slab is bare and stoichiometric. A learned potential (PET-OMat) chose its cut and starting positions, from which r²SCAN relaxed it, with its middle held. A reconstruction may have been missed, and no other thickness was tried.", "The values leave out spin–orbit coupling."], "caution": "The crystal's structure or ground state is in some doubt; see the notes after the results.", "structure": {"cell": {"a": 9.002, "c": 6.68}, "sites": [["Y", "4d", "1/3", "2/3", 0], ["Y", "6g", 0.2385, 0, 0.25], ["Tl", "6g", 0.5985, 0, 0.25]], "relaxed_in": "r²SCAN", "starting_structure": "a calculated one from the Materials Project", "slab": {"atoms": 32, "thickness_A": 15.6, "surface_cell": {"a": 6.68, "b": 9.0, "gamma": 90.0}}}, "values": {"mean_surface_energy_J_per_m2": 1.09, "work_function_eV": [3.1, 3.54], "mean_tensile_surface_stress_averaged_over_directions_N_per_m": 0.5, "outer_atoms_move_out_from_slab_middle_A": [{"Y": -0.29}, {"Y": -0.02, "Tl": 0.1}]}, "ground_state": {"method": "r²SCAN", "program": "dft", "energy_above_hull_meV_per_atom": 10, "magnetic_order": "none"}, "notes_on_the_results": {"notes": ["The remaining notes are on the crystal's structure and ground state.", "Learned potentials relaxed some other structures of this formula and put them higher, and DFT didn't calculate them, so one may still be lower."]}, "run_times": {"this_property": ["The learned potential PET-OMat, first guess at the structure, which DFT may not use (16 atoms): 7 s on 4 vCPUs (Intel Xeon).", "The learned potential PET-OMat, screening and relaxations of candidate slabs, 3 runs (at most 112 atoms): from 73 s (1 face) to 7.3 min (12 faces) on 16 vCPUs, summing to 10 min.", "r²SCAN relaxation in a fixed cell, 4 runs (cell with vacuum): from 25 s (32 atoms, 16 k-points, 5 steps) to 74 s (48 atoms, 16 k-points, 4 steps) on 16 vCPUs (AMD EPYC), summing to 3.1 min.", "r²SCAN single point, 7 runs: from 9 s (16 atoms, 360 k-points) to 2.3 min (48 atoms, 30 k-points, cell with vacuum) on 16 vCPUs, summing to 5.0 min.", "Together these used 4.9 vCPU-hours.", "These runs were for 4 cuts of its faces together."]}}